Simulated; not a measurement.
{"material": "amorphous SiO₂/largely crystalline HfO₂ with an oxide layer of Bi", "family": "dipole layers between amorphous silica and largely crystalline hafnia", "design": {"dopant": "Bi", "codopant": null, "share": 50}, "added_cations_1e14_per_cm2": {"Bi": 7.26}, "method": "Learned potentials made this structure. NEP89 quenched the two films, and PET-MAD relaxed them, and then, with every mass set to 25 u, melted the middle of the stack at 5000 K, held it at 3200 K for 4.5 ps, cooled it to 1400 K in 9 ps and then to 100 K, and relaxed it. r²SCAN at 500 eV (PAW, Γ point, dipole correction) then relaxed it for up to 12 steps, towards 0.12 eV/Å. Atoms tagged 0 stayed where the potentials put them, and those tagged 2 moved as one body. The undoped stacks' and crystalline oxides' values were calculated beforehand in the DFT code, with the same PAW files. A threshold shift is the vacuum step of a blank, which is the same stack with a layer of HfO₂, less this stack's.", "check_against_measurements": "This method missed its check: for six elements, differences between mean shifts were 0.32 V off, where 0.25 was allowed and predicting no change gives 0.44. That supports a large change's direction, and not its size. The other quantities are unchecked. No measured shift was compared for Bi.", "limits": "There is no silicon channel, gate metal or fixed charge, and the layer was put at the interface by hand. The potentials have no explicit long-range electrostatics. PET-MAD's energies favour large dipoles more than r²SCAN's do, so it probably exaggerates differences between layers. The slab's free faces can set its gap. The melt's height is fixed by an assumed volume for each oxide, which the added thickness mostly repeats.", "note": "This is one small glass. Its step scatters from glass to glass by 0.6 to 1.2 V, depending on the layer, so only the mean of many is a prediction. A state's shares are as the DFT code divides it among the atoms, and another division would give other shares.", "zero_of_the_shifts": "The blank only adds HfO₂ to HfO₂, which should shift nothing, yet its vacuum step lies 0.26 ± 0.05 V from that of the stack with no layer, for an unknown cause. So the zero of these shifts is unsure by about that much, and those from the blank were mostly more negative than the measured ones.", "threshold_shift_of_all_cells_V": {"mean": -0.673, "standard_error": 0.064, "cells": 128, "mean_from_the_stack_with_no_layer": -0.408}, "r2SCAN": {"vacuum_step_hafnia_less_silica_eV": -0.67, "slab_gap_eV": 3.257, "highest_filled_state_shares": {"O": 0.96, "Si": 0.0, "Hf": 0.04, "Bi": 0.0}, "lowest_empty_state_shares": {"O": 0.44, "Si": 0.02, "Hf": 0.05, "Bi": 0.49}, "threshold_shift_V": -1.005, "largest_force_left_eV_per_angstrom": 1.487, "dopants": {"Bi": {"effective_coordination_number": 4.22, "oxygen_bond_angstrom": 2.232, "share_of_its_oxygens_on_Si": 0.52, "share_of_its_oxygens_on_Hf": 0.52}}, "Si_O_Si_bridges": 40, "oxygens_on_one_Si": 16, "O_O_bonds": 0}, "structure_from_the_learned_potentials": {"cell_angstrom": [10.5, 10.5, 30.0], "elements": "O O O Si O O O Si Si Si O O O O Si O O O O O O O O O O Si Si O O O Si Si O Si O O Si O O O Si Si Si O Si O O Si O O O O O O O O Si O Si O O Si Si O Si O Si Si O Si O O O Hf O O Hf O O Hf O O O Hf O O Hf Hf Hf O O Hf Hf O O O Hf Hf O O O O O O O Hf O Hf Hf Hf O O O O O O O Hf O O Hf O O Hf O Hf O O O Hf Hf O Hf O O O O O O O O Hf Hf O O O O Bi Bi O Bi O Bi Bi Bi O O Bi O O O Bi O O", "tags": "10011101101011011000001010011010111000100000101001110010001011000011011122122111111212222111221121222212211112121222111122112111111121211222212111111111111111111111", "positions_angstrom": [[6.575, 1.646, 13.66], [8.244, 7.063, 5.269], [1.873, 1.411, 7.088], [0.083, 5.736, 15.324], [3.512, 0.354, 15.521], [2.595, 6.127, 10.166], [1.326, 9.439, 7.357], [6.791, 6.312, 10.889], [0.114, 3.046, 9.485], [7.905, 9.722, 8.564], [2.945, 5.554, 12.592], [9.821, 8.393, 6.547], [7.631, 5.881, 12.163], [0.543, 6.372, 16.703], [4.308, 3.884, 6.477], [3.071, 0.015, 12.483], [3.868, 3.917, 10.643], [9.495, 9.501, 8.894], [7.973, 9.884, 5.353], [5.726, 4.216, 5.754], [7.394, 2.097, 5.621], [3.8, 10.243, 7.582], [7.838, 10.343, 14.919], [7.485, 3.846, 7.67], [7.309, 5.675, 9.492], [7.238, 3.66, 6.058], [0.405, 1.994, 6.837], [10.476, 2.181, 10.846], [5.157, 6.215, 10.966], [1.698, 5.361, 7.824], [3.059, 1.923, 15.355], [2.68, 9.256, 8.205], [1.725, 3.392, 9.315], [3.117, 9.389, 11.306], [5.459, 4.109, 12.684], [7.784, 0.582, 7.683], [1.443, 4.853, 6.293], [3.001, 4.612, 5.783], [7.093, 6.469, 17.112], [8.394, 4.509, 5.279], [8.338, 4.94, 8.528], [3.43, 1.327, 7.478], [1.965, 6.646, 8.763], [0.536, 7.417, 8.82], [6.305, 9.251, 11.023], [4.382, 4.26, 8.081], [9.597, 4.323, 9.444], [0.031, 8.687, 7.95], [7.431, 8.528, 7.526], [2.441, 9.601, 9.818], [4.688, 9.097, 10.963], [3.635, 2.578, 13.999], [0.649, 3.451, 6.2], [0.347, 5.81, 5.49], [6.928, 10.12, 9.798], [4.195, 2.248, 6.39], [9.213, 5.822, 5.805], [9.158, 5.789, 7.432], [3.789, 5.446, 11.22], [9.852, 1.128, 5.957], [10.222, 2.792, 13.36], [9.415, 2.15, 12.081], [8.248, 0.815, 6.13], [3.086, 7.684, 8.144], [8.273, 8.459, 6.11], [10.147, 2.132, 8.233], [0.193, 2.832, 14.919], [3.371, 3.445, 9.187], [3.798, 1.894, 8.95], [7.565, 0.346, 13.412], [2.223, 8.249, 12.153], [7.067, 7.884, 10.738], [9.222, 1.094, 22.455], [5.298, 9.93, 23.156], [7.099, 4.806, 19.211], [4.024, 2.788, 24.354], [5.498, 6.251, 22.844], [2.437, 9.524, 20.625], [9.644, 7.916, 22.119], [2.111, 4.041, 20.692], [9.811, 8.088, 18.553], [4.369, 7.973, 18.64], [0.113, 0.5, 17.866], [2.918, 7.813, 24.1], [4.642, 5.335, 17.725], [1.13, 4.464, 22.661], [5.392, 2.718, 22.813], [7.852, 1.051, 23.992], [0.46, 6.46, 22.643], [5.273, 0.81, 18.698], [7.123, 8.126, 18.983], [9.178, 1.83, 17.875], [2.678, 4.467, 23.963], [3.479, 9.768, 24.549], [8.995, 3.935, 22.183], [7.351, 7.003, 21.739], [0.059, 2.662, 22.92], [3.966, 9.191, 17.093], [6.097, 8.199, 23.645], [6.946, 6.038, 24.341], [3.884, 4.371, 22.318], [6.412, 4.436, 22.436], [5.865, 9.254, 16.573], [8.812, 9.572, 23.954], [1.223, 8.408, 23.191], [7.809, 4.642, 16.887], [9.472, 2.52, 15.919], [6.865, 0.62, 20.222], [8.772, 4.063, 20.159], [8.073, 7.672, 23.515], [9.722, 5.957, 20.26], [9.22, 2.721, 24.473], [3.184, 2.467, 20.018], [1.547, 2.797, 24.526], [1.648, 6.222, 24.404], [1.202, 0.805, 22.985], [5.746, 2.356, 20.706], [8.632, 8.026, 20.321], [2.814, 10.353, 18.293], [7.912, 9.696, 21.083], [10.309, 9.901, 22.392], [3.951, 7.841, 22.442], [5.225, 9.906, 20.928], [5.846, 6.5, 18.845], [6.235, 0.108, 24.731], [0.541, 6.187, 18.642], [10.308, 9.725, 20.457], [1.857, 4.769, 18.928], [6.237, 4.327, 15.578], [3.288, 7.632, 20.433], [0.947, 9.536, 18.908], [0.426, 3.009, 20.793], [7.984, 4.364, 23.839], [7.217, 2.722, 17.415], [6.515, 0.99, 22.427], [1.934, 6.293, 21.144], [8.119, 2.991, 11.693], [6.745, 2.803, 24.322], [9.376, 6.097, 23.851], [3.901, 0.992, 22.478], [4.103, 6.079, 24.362], [3.721, 0.503, 20.142], [2.777, 1.187, 24.124], [8.39, 2.055, 19.793], [0.862, 4.312, 15.084], [0.527, 6.786, 14.146], [1.848, 7.673, 18.858], [2.074, 9.579, 14.278], [7.435, 4.187, 13.391], [8.956, 0.661, 12.599], [4.239, 4.852, 15.726], [9.488, 4.05, 18.207], [1.077, 6.436, 12.179], [6.388, 0.915, 16.255], [5.124, 3.104, 18.781], [1.427, 1.789, 15.201], [9.002, 5.397, 15.414], [4.877, 2.155, 12.376], [4.895, 6.33, 20.634], [3.062, 8.281, 15.583], [7.822, 0.232, 17.825], [7.973, 8.529, 16.998], [3.645, 2.886, 16.53], [6.677, 9.854, 12.469]]}, "structure_after_r2SCAN": {"cell_angstrom": [10.5, 10.5, 30.0], "elements": "O O O Si O O O Si Si Si O O O O Si O O O O O O O O O O Si Si O O O Si Si O Si O O Si O O O Si Si Si O Si O O Si O O O O O O O O Si O Si O O Si Si O Si O Si Si O Si O O O Hf O O Hf O O Hf O O O Hf O O Hf Hf Hf O O Hf Hf O O O Hf Hf O O O O O O O Hf O Hf Hf Hf O O O O O O O Hf O O Hf O O Hf O Hf O O O Hf Hf O Hf O O O O O O O O Hf Hf O O O O Bi Bi O Bi O Bi Bi Bi O O Bi O O O Bi O O", "tags": "10011101101011011000001010011010111000100000101001110010001011000011011122122111111212222111221121222212211112121222111122112111111121211222212111111111111111111111", "positions_angstrom": [[6.278, 1.855, 13.502], [8.244, 7.063, 5.269], [1.873, 1.411, 7.088], [-0.136, 6.33, 15.103], [3.166, 0.743, 15.423], [2.552, 6.133, 10.207], [1.326, 9.439, 7.357], [6.781, 6.402, 10.818], [0.085, 3.054, 9.484], [7.905, 9.722, 8.564], [2.972, 5.694, 12.682], [9.821, 8.393, 6.547], [7.557, 5.93, 12.121], [0.08, 6.962, 16.552], [4.308, 3.884, 6.477], [3.157, 0.102, 12.37], [3.757, 3.914, 10.616], [9.495, 9.501, 8.894], [7.973, 9.884, 5.353], [5.726, 4.216, 5.754], [7.394, 2.097, 5.621], [3.8, 10.243, 7.582], [7.558, 10.685, 14.932], [7.485, 3.846, 7.67], [7.336, 5.762, 9.444], [7.238, 3.66, 6.058], [0.405, 1.994, 6.837], [10.374, 2.264, 10.881], [5.157, 6.281, 10.87], [1.698, 5.361, 7.824], [2.796, 2.324, 15.134], [2.68, 9.256, 8.205], [1.688, 3.362, 9.277], [3.17, 9.43, 11.235], [5.138, 4.31, 12.484], [7.784, 0.582, 7.683], [1.443, 4.853, 6.293], [3.001, 4.612, 5.783], [7.07, 6.964, 17.197], [8.394, 4.509, 5.279], [8.338, 4.94, 8.528], [3.43, 1.327, 7.478], [1.965, 6.646, 8.763], [0.536, 7.417, 8.82], [6.322, 9.327, 11.014], [4.382, 4.26, 8.081], [9.582, 4.334, 9.438], [0.031, 8.687, 7.95], [7.431, 8.528, 7.526], [2.443, 9.657, 9.789], [4.723, 9.115, 10.884], [3.17, 2.654, 13.604], [0.649, 3.451, 6.2], [0.347, 5.81, 5.49], [6.951, 10.176, 9.79], [4.195, 2.248, 6.39], [9.213, 5.822, 5.805], [9.158, 5.789, 7.432], [4.008, 5.31, 11.469], [9.852, 1.128, 5.957], [10.003, 3.227, 13.285], [9.26, 2.403, 12.063], [8.248, 0.815, 6.13], [3.086, 7.684, 8.144], [8.273, 8.459, 6.11], [10.147, 2.132, 8.233], [-0.027, 3.4, 14.839], [3.328, 3.459, 9.152], [3.798, 1.894, 8.95], [7.358, 0.599, 13.403], [2.266, 8.353, 12.103], [7.12, 7.969, 10.77], [8.909, 1.849, 22.359], [4.986, 10.685, 23.06], [6.651, 5.391, 19.407], [3.712, 3.543, 24.257], [5.185, 7.006, 22.747], [2.203, 10.3, 20.471], [9.341, 8.655, 22.026], [1.797, 4.784, 20.535], [9.61, 8.912, 18.414], [4.169, 8.611, 18.638], [-0.06, 1.404, 17.901], [2.605, 8.568, 24.004], [4.481, 6.045, 17.577], [0.817, 5.219, 22.564], [5.079, 3.473, 22.717], [7.539, 1.806, 23.895], [0.148, 7.215, 22.547], [5.149, 1.539, 18.574], [6.882, 8.793, 18.895], [8.878, 2.537, 17.781], [2.365, 5.222, 23.866], [3.166, 10.523, 24.452], [8.691, 4.704, 22.085], [7.062, 7.758, 21.625], [-0.253, 3.417, 22.824], [3.582, 9.652, 17.038], [5.785, 8.954, 23.549], [6.634, 6.793, 24.244], [3.572, 5.126, 22.221], [6.1, 5.191, 22.34], [5.511, 9.794, 16.594], [8.499, 10.327, 23.857], [0.911, 9.164, 23.094], [7.652, 5.258, 16.547], [9.182, 3.214, 15.803], [6.595, 1.336, 20.218], [8.506, 4.804, 20.06], [7.76, 8.428, 23.418], [9.38, 6.715, 20.01], [8.908, 3.476, 24.377], [2.747, 3.155, 19.942], [1.234, 3.552, 24.429], [1.336, 6.977, 24.308], [0.889, 1.56, 22.889], [5.292, 2.985, 20.605], [8.41, 8.771, 20.208], [2.67, 11.063, 18.152], [7.685, 10.423, 21.018], [9.997, 10.656, 22.296], [3.639, 8.596, 22.346], [4.948, 10.636, 20.845], [5.635, 7.159, 18.839], [5.923, 0.863, 24.635], [0.306, 7.022, 18.487], [10.081, 10.424, 20.374], [1.576, 5.554, 18.78], [6.004, 5.212, 15.275], [3.021, 8.387, 20.342], [0.737, 10.348, 18.819], [0.064, 3.831, 20.629], [7.671, 5.119, 23.742], [6.84, 3.47, 17.215], [6.202, 1.744, 22.33], [1.523, 7.145, 20.907], [7.955, 3.175, 11.585], [6.433, 3.558, 24.225], [9.064, 6.852, 23.754], [3.589, 1.746, 22.381], [3.79, 6.834, 24.266], [3.514, 1.293, 19.995], [2.465, 1.942, 24.028], [8.026, 2.782, 19.673], [0.644, 4.89, 14.94], [0.494, 7.331, 13.983], [1.674, 8.512, 18.494], [1.922, 9.78, 14.082], [7.173, 4.304, 13.303], [8.792, 0.972, 12.698], [3.978, 5.503, 15.597], [9.09, 4.703, 18.066], [1.165, 6.523, 12.068], [6.018, 1.434, 16.292], [5.056, 3.894, 18.662], [1.162, 2.364, 15.213], [8.79, 5.966, 14.993], [4.576, 2.159, 12.192], [4.578, 7.037, 20.574], [2.898, 8.599, 15.466], [7.642, 0.872, 17.644], [7.736, 9.139, 16.89], [3.607, 3.364, 16.082], [6.626, 9.997, 12.438]]}, "run_times": ["melt and quench of 2 cells with the learned potential PET-MAD, 64 runs (164 atoms): 2,056 to 6,137 s each on 4 vCPUs (AMD EPYC, Intel Xeon).", "r²SCAN relaxation, 128 runs (164 atoms): 102 to 1,683 s each on 16 vCPUs (AMD EPYC, Intel Xeon).", "HSE06 single point, 4 runs (164 atoms): 392 to 1,036 s each on 16 vCPUs (AMD EPYC, Intel Xeon)."]}